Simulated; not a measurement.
{"formula": "PdSe", "space_group": "P4_2/m", "property": "effective masses", "method": {"name": "HSE06 with spin–orbit coupling and without phonons, as the bare bands' conductivity masses, averaged over each edge's carriers at 300 K", "program": "dft"}, "caution": "Some of these results are doubtful; see the notes after them.", "structure": {"cell": {"a": 6.789, "c": 6.96}, "sites": [["Pd", "2c", 0, 0.5, 0], ["Pd", "2e", 0, 0, 0.25], ["Pd", "4j", 0.4684, 0.26, 0], ["Se", "8k", 0.1934, 0.3077, 0.229]], "relaxed_in": "r²SCAN", "starting_structure": "a calculated one from the Materials Project"}, "values": {"electron_mass_mₑ": 0.38, "electron_mass_in_the_lightest_direction_mₑ": 0.32, "electron_mass_in_the_heaviest_direction_mₑ": 0.57, "electron_density_of_states_mass_mₑ": 0.38, "effective_density_of_conduction_states_at_300_K_per_cm3": 5.9e+18, "hole_mass_mₑ": 1.1, "hole_mass_in_the_lightest_direction_mₑ": 1.0, "hole_mass_in_the_heaviest_direction_mₑ": 1.5, "hole_density_of_states_mass_mₑ": 1.9, "effective_density_of_valence_states_at_300_K_per_cm3": 6.7e+19}, "ground_state": {"method": "r²SCAN", "program": "dft", "energy_above_hull_meV_per_atom": 0, "magnetic_order": "none"}, "notes_on_the_results": {"notes": ["Electrons at 300 K, from the DFT code's levels in HSE06, with spin–orbit coupling. The sums are on a k-mesh of 6,400 points, which is filled where there are carriers. HSE06's levels were found at 41 distinct points, and give a gap of 0.29 eV. The electrons lie in one valley at Γ.", "Over all their valleys, the conductivity mass is 0.32 mₑ in the ab plane and 0.57 along c, with a harmonic mean of 0.38. The density-of-states mass is 0.38 mₑ, and so the complexity factor is 1.0, which is that mass over the conductivity mass's harmonic mean in all three directions, both unrounded, to the power 3/2. Among the calculated states within 0.1 eV of the edge, the next band lies at least 2.48 eV higher at the same wavevector.", "Holes at 300 K, from the DFT code's levels in HSE06, with spin–orbit coupling. The sums are on a k-mesh of 1,440 points, which is filled where there are carriers. HSE06's levels were found at 171 distinct points, and give a gap of 0.29 eV. Of the holes, 92% lie in two valleys at X and 8% in one valley at Z, 0.06 eV further from the gap.", "Over all their valleys, the conductivity mass is 1.01 mₑ in the ab plane and 1.46 along c, with a harmonic mean of 1.13. The density-of-states mass is 1.93 mₑ, and so the complexity factor is 2.2, which is that mass over the conductivity mass's harmonic mean in all three directions, both unrounded, to the power 3/2. Somewhere among the calculated states within 0.1 eV of the edge and the valleys within 0.2 eV, the band meets the next.", "HSE06 can misplace one valley against another by 0.1 eV. The assured values, the least that are left with any one moved that far, though none beyond 0.2 eV is moved towards the edge, are 1.83 mₑ for the density-of-states mass and 2.1 for the complexity factor. With such a move either way, of the farther valleys too, or with none, the conductivity mass is estimated at 0.98 to 1.01 mₑ in whichever direction is then lightest, and 1.25 to 1.54 in the heaviest.", "The remaining notes are on the crystal's structure and ground state.", "The ground state's bands, in r²SCAN, touch or overlap only slightly, and that functional can close a real gap."], "on_the_method": {"known_error": "We have no test on so narrow a gap, and in our tests on 15 crystals without moments and with gaps over 1 eV, HSE06's electron masses were typically 10% from the measured ones, while holes' are less sure."}}, "run_times": {"this_property": ["HSE06 single point with band energies, 2 runs (16 atoms, 54 k-points, bands at 3 k-points): 1.7 to 2.7 min each on 16 vCPUs.", "HSE06 single point (16 atoms, 54 k-points): 94 s on 16 vCPUs (AMD EPYC).", "r²SCAN single point with band energies (16 atoms, 3×3×3 k-mesh, bands at 40 k-points): 18 s on 4 vCPUs (AMD EPYC).", "r²SCAN single point with band energies (16 atoms, 3×3×3 k-mesh, bands at 41 k-points): 7 s on 16 vCPUs (AMD EPYC).", "HSE06+SOC single point with band energies, 32 runs (16 atoms, 3×3×3 k-mesh): from 7.5 min (bands at 5 k-points) to 34 min (bands at 8 k-points) on 16 vCPUs, summing to 10 h.", "Together these used 167 vCPU-hours."]}}